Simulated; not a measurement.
{"formula": "Sr3N2", "space_group": "R-3", "property": "optical response and colour of a metal", "method": {"name": "r²SCAN", "program": "dft", "known_error": "In our tests on 21 metals, its reflectance near 633 nm missed the measured one by 4 percentage points in the median, but by 19 to 28 in copper, TiN and AuAl₂, and in an earlier test by 38 in VN."}, "notes": ["The spectrum is that of independent particles, without local fields or spin–orbit coupling. The free electrons' damping isn't calculated, but taken as 0.1 eV. The transitions between bands are smeared by 0.1 eV, and their lifetimes, which would smooth peaks and dips, are left out.", "A reflectance is a flat surface's at normal incidence, and the colour is that of its mirror reflection in daylight. They and ε are means over polarisations. The film is free-standing and has that mean ε, and the sunlight is AM1.5G. The sphere is far smaller than the wavelength, and a value for a range is a mean over photon energy."], "caution": "Some of these results are doubtful; see the notes after them.", "values": {"unscreened_plasma_energy_of_free_electrons_eV": null, "polarisation_of_plasmon_and_onset": "none, as they are those of the mean ε", "lowest_plasmon_eV": null, "interband_onset_eV": null, "reflectance_percent": {"450 nm": 27, "550 nm": 25, "633 nm": 26, "650 nm": 27}, "permittivity_at_633_nm": {"ε1": 6.4, "ε2": 5.4}, "interband_ε2": {"0.5 eV": 2.3, "0.75 eV": 2.7, "1 eV": 2.7, "1.25 eV": 2.8, "1.5 eV": 3.3, "2 eV": 5.3, "3 eV": 4.2, "5 eV": 2.6}, "colour_CIELAB": {"L*": 57, "a*": 1, "b*": -2, "C*": 2}, "sunlight_absorbed_by_an_opaque_piece_percent": 75, "daylight_through_a_10_nm_film_percent": 57, "width_of_hyperbolic_range_eV": 0.0, "absorption_of_a_small_sphere_in_water_um2_per_um3": {"400 to 700 nm": 14, "700 to 1350 nm": 3.4}, "mean_interband_ε2_from_800_to_2500_nm": 2.8}, "structure": {"cell": {"a": 6.622, "c": 18.857}, "sites": [["Sr", "18f", 0.0124, 0.3084, 0.0954], ["N", "3a", 0, 0, 0], ["N", "3b", 0, 0, 0.5], ["N", "6c", 0, 0, 0.1885]], "relaxed_in": "r²SCAN", "starting_structure": "a calculated one from the Alexandria database"}, "ground_state": {"method": "r²SCAN", "program": "dft", "energy_above_hull_meV_per_atom": 49, "magnetic_order": "none"}, "notes_on_the_results": {"notes": ["In this method it is a semimetal, whose few free carriers depend on how the Fermi level is smeared. Their plasma energy comes out about 0.2 eV, which is too rough to count as a value, and the plasmon gets none either.", "Up to 8 eV, the mean ε₂ of the transitions between bands has local peaks of 5.5 at 2.4 eV and 5.4 at 4.0 eV. It is already over 1 at 0.3 eV, the lowest energy that is looked at, so no onset is given.", "At 633 nm, depending on the polarisation, it reflects 23% across c and 32% along c, a contrast of 9 points.", "Between 0.5 and 5 eV, a small sphere of it in water absorbs with its most prominent peak at 4.76 eV, where its cross-section for each volume is 57 μm² per μm³ and ε is 0.40 + 4.0i for the polarisation that absorbs most. The sphere's plasmon needs ε₁ near −3.5 and a small ε₂.", "From 2.70 eV to 3.15 eV, ε₁ is negative for one polarisation and positive for another. But to count as hyperbolic it has to be larger in size than ε₂ in both, and no such range is 0.05 eV wide. Within that stretch it comes nearest at 2.84 eV, where ε is 5.4 + 3.0i across c and −0.80 + 6.5i along c.", "The remaining notes are on the crystal's structure and ground state.", "Another structure of this formula, one from the Materials Project in space group Ia-3, lies 29 meV per atom below the crystal.", "The ground state's bands, in r²SCAN, touch or overlap only slightly, and that functional can close a real gap."]}, "run_times": {"this_property": ["r²SCAN single point with independent-particle optics (10 atoms, 320 k-points, 138 bands, k·p interpolation between the k-points): 2.3 min on 4 vCPUs (AMD EPYC)."]}}